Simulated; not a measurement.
{"formula": "Zr3Cr8Al", "space_group": "P1", "property": "band gap", "method": {"name": "HSE06, without phonons or spin–orbit coupling", "program": "dft", "known_error": "In our tests HSE06 closed several narrow gaps, of up to 0.3 eV, and an optical one of 0.75 eV. A zero can also be false where the real crystal has a lower symmetry."}, "notes": ["The remaining notes are on the crystal's structure and ground state.", "r²SCAN puts the magnetic metals Cr, Fe and Co too low in energy beside many of their compounds, so one that has been made can seem unstable, most of all where that element is among its competing phases.", "r²SCAN can give a metal moments that are too large, or that the real one lacks, and can choose the wrong order.", "r²SCAN's large moments on Cr made several metals' volumes over 5% too large in our tests."], "caution": "The crystal's structure or ground state is in some doubt; see the notes after the results.", "structure": {"cell": {"a": 5.192, "b": 5.242, "c": 8.29, "alpha": 90.41, "beta": 90.01, "gamma": 119.52}, "sites": [["Zr", "1a", 0, 0, 0], ["Zr", "1a", 0.0063, 0.0075, 0.6221], ["Zr", "1a", 0.6757, 0.3316, 0.4868], ["Cr", "1a", 0.1611, 0.8401, 0.2996], ["Cr", "1a", 0.1798, 0.3213, 0.3075], ["Cr", "1a", 0.3311, 0.6646, 0.55], ["Cr", "1a", 0.3325, 0.6495, 0.0681], ["Cr", "1a", 0.5114, 0.0162, 0.8122], ["Cr", "1a", 0.527, 0.5291, 0.8114], ["Cr", "1a", 0.6819, 0.8195, 0.3085], ["Cr", "1a", 0.9926, 0.5059, 0.8134], ["Al", "1a", 0.6718, 0.3412, 0.118]], "relaxed_in": "r²SCAN", "starting_structure": "a guess, made by putting other elements into another crystal's structure, and relaxing or resizing it with learned potentials"}, "values": {"band_gap_eV": 0.0}, "ground_state": {"method": "r²SCAN", "program": "dft", "energy_above_hull_meV_per_atom": 222, "band_gap_eV": 0.0, "magnetic_order": "antiferromagnetic"}, "notes_on_the_results": {"notes": ["The remaining notes are on the crystal's structure and ground state.", "The crystal's relaxation began in space group P3m1 with 12 atoms in the primitive cell, and didn't keep that symmetry.", "A non-collinear magnetic order, of which none was calculated, is likely to be lower."]}, "run_times": {"this_property": ["HSE06 single point with band energies (24 atoms, 40 k-points, bands at 15 k-points, spin-polarised): 6.0 min on 32 vCPUs (Intel Xeon).", "HSE06 single point (24 atoms, 40 k-points, spin-polarised): 3.0 min on 32 vCPUs (Intel Xeon).", "Together these used 4.8 vCPU-hours."]}}